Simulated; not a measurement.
{"formula": "NaY2PaSe6", "space_group": "R3", "property": "relaxed structure and formation energy", "method": {"name": "r²SCAN+rVV10", "program": "dft", "known_error": "On compounds of Pa to Cm in our tests, with or without rVV10, it missed over 50 measured formation enthalpies by 0.07 to 0.08 eV per atom and 147 volumes by 2.2% on average. Its competing phases and elements may have used any of our builds. Put on one zero, their energies agreed within 0.13 meV per atom in nine of ten, but about one magnetic run in fifty ended in another state."}, "notes": ["A learned potential took the relaxation's first steps, and DFT finished it. No distortion of lower symmetry was looked for, except any that an order of spins or orbitals brings, so the crystal may be unstable against one.", "The values with spin–orbit coupling rest on a further run, with no atom moved. All the others leave it out. With Pa to Cm we haven't tested the coupling's effect on the formation energy against measurement, and it can differ much between functionals and between programs.", "The hull is built from a list of measured and predicted phases of these elements, in the same method. Most of those were relaxed by a learned potential and then loosely by DFT, which in a few left the potential's cell as it was.", "In our tests the cohesive energies of 22 transition metals missed by 0.4 eV per atom on average, and a compound carries its elements' errors in proportion.", "In our tests the cohesive energies of Th to Cm missed by up to 1 eV per atom.", "A label such as Y1 counts that element's sites, in the structure's order.", "The formation energy is relative to bcc Na, hcp Y (ferromagnetic in r²SCAN+rVV10, unlike the real metal; the moments lower that metal by about 40 meV per Y atom), tetragonal Pa and trigonal Se.", "Our list of phases has no other structure of this formula, so none was compared.", "Few compounds of Pa have been made, so a missing competing phase is likelier than usual.", "Protactinium has no stable isotope, so this crystal is radioactive.", "The gap in r²SCAN+rVV10 is typically 20 to 30% too narrow, by our tests.", "With spin–orbit coupling a gap in r²SCAN+rVV10 is usually too narrow, so it needn't be nearer the real one than the gap without."], "structure": {"cell": {"a": 7.164, "c": 19.398}, "sites": [["Na", "3a", 0, 0, 0], ["Y", "3a", 0, 0, 0.1994], ["Y", "3a", 0, 0, 0.7099], ["Pa", "3a", 0, 0, 0.5158], ["Se", "9b", 0.0086, 0.3576, 0.7748], ["Se", "9b", 0.0492, 0.6911, 0.2745]], "relaxed_in": "r²SCAN+rVV10", "before_relaxation": {"source": "a calculated one from the Alexandria database", "space_group": "R3", "cell": {"a": 7.237, "c": 19.641}, "sites": [["Na", "3a", 0, 0, 0], ["Y", "3a", 0, 0, 0.1995], ["Y", "3a", 0, 0, 0.7106], ["Pa", "3a", 0, 0, 0.5175], ["Se", "9b", 0.007, 0.3548, 0.777], ["Se", "9b", 0.0545, 0.6968, 0.2756]]}}, "values": {"formation_energy_eV_per_atom": -1.817, "energy_above_hull_meV_per_atom": 56, "cohesive_energy_eV_per_atom": 5.11, "band_gap_eV": 1.94, "gap_is_direct": false, "least_direct_gap_eV": 1.96, "density_g_per_cm3": 5.23, "volume_Å3_per_atom": 28.74, "magnetic_order": "none", "formation_energy_with_spin_orbit_eV_per_atom": -1.824, "band_gap_with_spin_orbit_eV": 1.75, "least_direct_gap_with_spin_orbit_eV": 1.75, "dimensions_of_bonding": 3, "is_polar": true, "nearest_neighbours_Å": {"Pa–Se": 2.77, "Y–Se": 2.82, "Na–Se": 2.89}, "neighbours": {"Na": "6 Se (3 at 2.89 and 3 at 3.09 Å) [NaSe₆ octahedron, angles 79 to 105°]", "Y1": "6 Se (3 at 2.82 and 3 at 2.88 Å) [YSe₆ octahedron, angles 83 to 96°]", "Y2": "6 Se (3 at 2.83 and 3 at 2.91 Å) [YSe₆ octahedron, angles 79 to 102°]", "Pa": "6 Se (3 at 2.77 and 3 at 2.78 Å) [PaSe₆ octahedron, angles 83 to 95°]", "Se1": "1 Pa at 2.77 Å, 2 Y at 2.83 and 2.88 Å and 1 Na at 3.09 Å", "Se2": "1 Pa at 2.78 Å, 2 Y at 2.82 and 2.91 Å and 1 Na at 2.89 Å"}, "shortest_distances_of_other_pairs_Å": {"Y–Pa": 3.76, "Na–Y": 3.87}, "lowest_mixture_of_other_formulas": [{"formula": "YPaSe4", "space_group": "P-1", "share_of_atoms": 0.6, "formation_energy_eV_per_atom": -1.791, "structure_is_from": "our own calculations"}, {"formula": "NaYSe2", "space_group": "R-3m", "share_of_atoms": 0.4, "formation_energy_eV_per_atom": -1.995, "structure_is_from": "the Materials Project"}], "energy_above_that_mixture_meV_per_atom": 56}, "notes_on_the_results": {"notes": ["Through its 6 Se, Na shares a face with 1 Y, edges with 3 Y, and corners with 3 Y and 6 Pa. Through its 6 Se, Y1 shares a face with 1 Na, edges with 3 Pa, and corners with 3 Na and 6 Y (Y–Se–Y 128 to 140°). Through its 6 Se, Y2 shares a face with 1 Pa, edges with 3 Na, and corners with 6 Y (Y–Se–Y 128 to 140°) and 3 Pa. Through its 6 Se, Pa shares a face with 1 Y, edges with 3 Y, and corners with 6 Na and 3 Y.", "No moments survive from a start with parallel spins.", "The band gap is indirect, from a point near k = (0, 0, 0.51) to the zone-boundary point k = (0.5, 0, 0.5). The least direct gap lies at the zone-boundary point k = (0.5, 0, 0.5). Here k is in the reciprocal axes of the conventional cell."]}, "run_times": {"relaxation_and_ground_state": ["The learned potential PET-MAD, first guess at the structure, which DFT may not use (10 atoms): 8 s on 4 vCPUs (AMD EPYC).", "r²SCAN+rVV10 single point, 3 runs (10 atoms): from 11 s (25 k-points) to 34 s (50 k-points, spin-polarised) on 4 vCPUs (Intel Xeon), summing to 73 s.", "r²SCAN+rVV10 relaxation (10 atoms, 50 k-points, 6 steps): 30 s on 16 vCPUs (Intel Xeon).", "r²SCAN+rVV10 single point with band energies (10 atoms, 50 k-points, bands at 42 k-points): 26 s on 16 vCPUs (Intel Xeon).", "r²SCAN+rVV10 single point with band energies (10 atoms, 50 k-points, bands at 14 k-points): 19 s on 4 vCPUs (Intel Xeon).", "r²SCAN+rVV10+SOC single point with band energies, 2 runs (10 atoms, 25 k-points): 14 s (with a search for the band edges over many further k-points) and 19 s (bands at 10 k-points) on 16 vCPUs (Intel Xeon).", "Together these used 30 vCPU-minutes."]}}